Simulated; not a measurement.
{"formula": "C12H8MnN4S2", "space_group": "C2/c", "property": "Bader charges", "method": {"name": "r²SCAN+rVV10, with Bader's analysis of the density", "program": "our DFT code", "known_error": "In our tests on over 100 crystals, our DFT code's and VASP's mean charges of an element differed by 0.01 e in the median, and by about 0.3 e at most, in perchlorates, where our DFT code's match a calculation with all the electrons."}, "notes": ["Sites are numbered by element in the order of the structure's list, and are given only where an element's atoms differ by 0.05 e or more.", "A Bader charge is not an oxidation state: in a salt it's usually smaller, and in an alloy it also counts how the atoms share the space.", "Our own script averages the atoms' charges, and gives any maximum of the density on a bond between two like atoms of a non-metal or metalloid to those atoms.", "The remaining notes are on the crystal's structure and ground state.", "Without a U, the gap in r²SCAN+rVV10 of a compound with moments on an open d shell can be several times too narrow.", "r²SCAN+rVV10 can choose the wrong magnetic order, or give one to a crystal that really has none."], "structure": {"cell": {"a": 7.519, "b": 15.917, "c": 10.505, "beta": 91.04}, "sites": [["Mn", "4e", 0, 0.0904, 0.25], ["C", "8f", 0.0844, 0.2316, 0.889], ["C", "8f", 0.0877, 0.2792, 0.2198], ["C", "8f", 0.1592, 0.1531, 0.8697], ["C", "8f", 0.1749, 0.3527, 0.1849], ["C", "8f", 0.1801, 0.3019, 0.8536], ["C", "8f", 0.2001, 0.0302, 0.551], ["N", "8f", 0.1492, 0.0143, 0.1321], ["N", "8f", 0.1602, 0.2031, 0.1995], ["H", "8f", 0.0454, 0.2384, 0.569], ["H", "8f", 0.0895, 0.0966, 0.8963], ["H", "8f", 0.1155, 0.4138, 0.1993], ["H", "8f", 0.1289, 0.3648, 0.868], ["S", "8f", 0.2345, 0.4072, 0.5607]], "relaxed_in": "r²SCAN+rVV10", "starting_structure": "a measured one from the Crystallography Open Database"}, "values": {"mean_charges_e": {"Mn": 1.49, "C": 0.26, "N": -1.42, "H": 0.09, "S": 0.16}, "charges_of_unlike_sites_e": {"C1": -0.01, "C2": 0.53, "C3": -0.02, "C4": -0.01, "C5": 0.53, "C6": 0.53, "N1": -1.47, "N2": -1.36}, "mean_basin_volumes_Å3": {"Mn": 11.2, "C": 10.2, "N": 15.8, "H": 6.2, "S": 31.9}}, "ground_state": {"method": "r²SCAN+rVV10", "program": "our DFT code", "energy_above_hull_meV_per_atom": 216, "magnetic_order": "antiferromagnetic"}, "run_times": {"this_property": ["Our DFT code, r²SCAN+rVV10 single point with Bader charges (54 atoms, 60 k-points, spin-polarised): 1.7 min on 16 vCPUs (AMD EPYC)."]}}